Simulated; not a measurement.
{"step": "Mo(CH2CHCH2)Cp(CO)2* → Mo(CH2CHCH2)(CO)2* + (Cp)*", "covered_by": "O*, 18 in the cell, or 10.8 a nm²", "abbreviations": {"Cp": "cyclopentadienyl, C5H5"}, "face": "Mo(321)", "about": "Part of a network of reactions for the thermal atomic layer deposition of Mo on itself. The slab was cut from the crystal at rev-vdW-DF2's lattice (a = 3.149 Å), and is 8.2 Å thick, with its lowest 45% of atoms held. It has narrow (110) terraces, between close-packed steps. In rev-vdW-DF2's tests of this slab with Cl, CO and an adatom, a finer k-mesh than the energies' moved an energy of adsorption by up to 0.02 eV (0.9%), a wider cell (where the site was the same) by 0.010 eV (0.5%), and more held layers by 0.007 eV (0.4%), where the percentages are of those energies' mean size.", "method": "Plane-wave PAW DFT in our DFT code. rev-vdW-DF2 made the structures and vibrations, from starts that learned potentials proposed, and r²SCAN+rVV10, optB88-vdW and RPBE are single points on those structures. optB88-vdW is close kin to rev-vdW-DF2, so their agreement shows little. RPBE has no dispersion, so it binds large fragments too weakly, to the slab and to each other. A star marks what is adsorbed. Energies are electronic, with no zero-point energy unless they say so. PET-MAD ran with D3 dispersion. The slab is Mo99, with its lowest 45 atoms held, in a cell of 1.67 nm² by 25 Å, with a dipole correction. Its k-mesh is 2×2 shifted for structures and 2×2 shifted for energies, which are extrapolated from a Gaussian smearing of 0.2 eV. Each energy had a search for lower electronic states. rev-vdW-DF2's also tested for a magnet, and the other methods have spin only where it found one. In a bond or a structure the slab's atoms are marked (s) and the layer's (l), and z is from the slab's highest atom under the layer alone. Atoms count as bonded within 1.22 times the sum of their covalent radii plus 0.1 Å, and hollows of different stacking aren't told apart. Wavenumbers are with the slab held still, so by the reduced mass the stretch of a bond to one of its atoms is too low, by up to about half where that atom is much the lighter. The layer is held still too, so the stretch of a heavy atom's bond to one of its light atoms can be several times too low. The layer's copies are spectators, and whatever the equation names is added to them. Every structure has that same count, which stay whole on the slab but are arranged anew, and its energy is taken against the layer alone, as its own search arranged it, which needn't be the lowest way. What is added can squeeze the spectators into the rest of a small cell, which can cost more than on a wide face at this coverage. Only a metal atom that is added, bare or in a complex, may bond to spectators, and not if one of its ligands is their like. Any other bond to one counts as another species, and so as another step. Whether such a layer would form, or last at a process's temperature, isn't tested here. Each reactant and product is at its lowest found, in a cell of its own with the whole layer. But Mo(CH2CHCH2)Cp(CO)2* was sought by landing the free molecule, so a lower form may lie behind a barrier. A path may pass through such a form, and the values still count from the given one.", "the_layer_alone_in_rev-vdW-DF2": {"copies_by_their_bonds": {"O to 3 Mo": 18}}, "search": "The learned potential PET-MAD began 32 scans, tried tops in 32 further arrangements of the spectators, and refined the lowest. A further search put DFT's top on the clean face among the spectators. Another search began from a low pose of Mo(CH2CHCH2)Cp(CO)2* that DFT had relaxed. DFT tried only the lowest few paths, and a lower one may exist. Moves between sites, of the spectators too, are taken to be faster than the step.", "known_errors": ["Against 15 barriers of small molecules on Ru, Rh, Ir and NiAl, derived from measurements (three are those of functionals that match molecular beams, one of them RPBE), the mean absolute error was 0.41 eV (46% of the mean size) in rev-vdW-DF2, 0.50 (55%) in r²SCAN+rVV10, 0.35 (39%) in optB88-vdW and 0.16 (18%) in RPBE. On average rev-vdW-DF2 put the 7 from the gas 0.56 eV (77%) too low, the 5 splittings on the surface 0.29 eV (31%) too low and the 3 recombinations 0.28 eV (22%) too high. In rev-vdW-DF2, 29 differences between them of over 0.2 eV (0.87 on average) were 58% off, and 86% had the right sign. So rev-vdW-DF2 missed our pass mark (0.2 eV and 25%, with differences under 50% off and 85% right in sign). RPBE met it. Trends between faces are barely tested. No measured case had a halogen, a precursor or a large ligand, or was on Mo or a silicide.", "In all 26 whole reactions that were checked against tabulated enthalpies (of metal halides, carbonyls and RuO₄), all four methods put the way from the gaseous precursor to the film too far uphill, by a mean 1.6 to 1.9 eV a molecule (47% to 57% of the mean size). Their spread doesn't show this error, and how it's shared among the steps is unknown.", "That check is of clean faces. Among spectators only two values were checked, water's binding among O on Ru and CO's barrier to burning among O on Rh (with 0.44 of a layer, against the measured 0.5), and the mean absolute error was 0.18 eV (20% of the mean size) in rev-vdW-DF2, 0.33 (37%) in r²SCAN+rVV10, 0.18 (21%) in optB88-vdW and 0.27 (30%) in RPBE. These are too few for a pass.", "A lower arrangement may exist. A fragment that is no step's reactant has seldom had such a start.", "Of 161 random states and tops on covered faces, a search twice as long from another seed found one lower by over 0.1 eV for 29 (18%), by 1.12 eV at most, and only a higher one for 25. It found one for 1 of the 2 that had none.", "In 14 random cases with no spin in the narrower cells, VASP's r²SCAN+rVV10 gave the saddles' heights over their two ends within 0.008 eV of this program's on average (1.0% of their mean size), and 0.04 eV at worst."], "outcome": "On the lowest proposed path DFT couldn't converge this step's saddle, so the barrier is only an estimate, which may be too high or too low. The top is no stationary point: DFT relaxed it with its reacting coordinates held where PET-MAD's path was highest, and with springs on any other bond within the adsorbate that was about to part. Its distances from the slab were held too, as a first relaxation slid away from that point or was otherwise unsound. ", "top_above_the_reactants_eV": {"clean": {"rev-vdW-DF2": 0.53, "r²SCAN+rVV10": 0.59, "optB88-vdW": 0.51, "RPBE": 0.44}}, "top_above_the_free_molecule_eV": {"clean": {"rev-vdW-DF2": -5.16, "r²SCAN+rVV10": -5.76, "optB88-vdW": -4.66, "RPBE": -1.91}}, "in_rev-vdW-DF2": {"apart": {"Mo(CH2CHCH2)Cp(CO)2*": "O to 1 Mo"}, "at_the_top": {"bonds_to_the_slab_Å": {"Mo1–Mo(s)": [2.69, 2.79, 2.93, 3.38], "C10–Mo(s)": [2.28, 2.63], "C12–Mo(s)": [2.48], "C14–Mo(s)": [2.29], "C16–Mo(s)": [2.32, 2.49], "C18–Mo(s)": [2.31, 2.33], "C20–Mo(s)": [2.13, 2.2, 2.35], "O21–Mo(s)": [2.11, 2.4], "C22–Mo(s)": [2.18, 2.21, 2.24], "O23–Mo(s)": [2.13, 2.17]}, "own_bonds_Å": {"Mo1–C2": 2.31, "Mo1–C5": 2.3, "C2–C5": 1.41, "Mo1–C7": 2.39, "C5–C7": 1.41, "Mo1–C10": 2.6, "Mo1–H11": 2.12, "C10–C12": 1.46, "C12–C14": 1.4, "C14–C16": 1.45, "C10–C18": 1.51, "C16–C18": 1.51, "Mo1–C20": 2.09, "C20–O21": 1.36, "Mo1–C22": 1.96, "C22–O23": 1.36}, "bader_charge_e": -2.41, "bader_charges_e": {"Mo1": 1.3, "C2": -0.15, "C5": -0.1, "C7": -0.21, "C10": -0.33, "C12": -0.16, "C14": -0.17, "C16": -0.31, "C18": -0.31, "C20": -0.27, "O21": -1.1, "C22": -0.31, "O23": -1.03}, "work_function_eV": {"the_layer_alone": 5.27, "with_it": 5.19}, "to_the_nearest_spectators_Å": ["Mo1–O(l) 2.24", "H13–O(l) 1.99", "H15–O(l) 2.31"]}}, "notes": ["Mo(CH2CHCH2)Cp(CO)2* is bound differently on the clean face (Mo to 6 Mo; C to 3 Mo (×3); H to 1 Mo (×3); C to 1 Mo (×6); C to 2 Mo; O to 1 Mo (×2)), so the two faces' values are of unlike states.", "In RPBE the reactant lies above the free molecule at this structure, so barriers and rates from that state mean little there."], "doubts": ["The barrier to getting through the layer from the gas has no estimate here, and may be what limits this step.", "Some of these results are doubtful; see the notes after them."], "notes_on_the_results": {"doubts": ["In rev-vdW-DF2 1 of 5 starts of Mo(CH2CHCH2)Cp(CO)2* didn't stay as they were. The lowest of those became Mo(CH2CHCH2)(CO)2* + (Cp)*, 2.06 eV above the given state, which may be short-lived.", "On PET-MAD 8 of 56 starts of Mo(CH2CHCH2)Cp(CO)2* broke up, so it may split where it reaches the slab, as most of those starts put it in a ready hole in the layer. Its state is only the lowest that stayed whole.", "Mo(CH2CHCH2)Cp(CO)2* on the clean face has a ring that lies on the slab, and holds its Mo by only one carbon, so it's well on the way to splitting.", "In rev-vdW-DF2 1 of 5 starts of Mo(CH2CHCH2)Cp(CO)2* on the clean face didn't stay as they were. The lowest of those became MoCp(CO)2* + CH2CHCH2*, 0.60 eV above the given state, which may be short-lived."]}, "run_times": ["a search for a fragment's layers with the learned potential PET-MAD (139 atoms): 3,742 s on 16 vCPUs (AMD EPYC).", "anneals by molecular dynamics, and relaxations with a learned potential, and not DFT (117 atoms): 138 s on one shared H100.", "relaxations with a learned potential, and not DFT (117 atoms): 1 s on one shared H100.", "rev-vdW-DF2 relaxation of a slab in our DFT code, 5 runs (117 atoms): 170 to 453 s each on 16 vCPUs (AMD EPYC, Intel Xeon).", "rev-vdW-DF2 single point on a slab in our DFT code, with a search for lower electronic states, 3 runs (117 to 140 atoms): 55 to 975 s each on 16 vCPUs (AMD EPYC).", "a search for a fragment's poses with the learned potential PET-MAD (122 atoms): 4,320 s on 16 vCPUs (Intel Xeon).", "a search for a step's saddles with the learned potential PET-MAD, 4 runs (122 to 140 atoms): 1,382 to 7,020 s each on 16 vCPUs (AMD EPYC, Intel Xeon).", "a search for a fragment's poses among spectators with the learned potential PET-MAD (140 atoms): 3,050 s on 16 vCPUs (Intel Xeon).", "rev-vdW-DF2 search for a saddle and its ends in our DFT code, with the learned potential PET-MAD choosing the steps, 3 runs (140 atoms): 2,275 to 12,265 s each on 16 vCPUs (Intel Xeon).", "r²SCAN+rVV10 single point on a slab in our DFT code, with a search for lower electronic states, 2 runs (117 to 140 atoms): 299 to 448 s each on 16 vCPUs (AMD EPYC).", "optB88-vdW single point on a slab in our DFT code, with a search for lower electronic states, 2 runs (117 to 140 atoms): 70 to 73 s each on 16 vCPUs (AMD EPYC).", "RPBE single point on a slab in our DFT code, with a search for lower electronic states, 2 runs (117 to 140 atoms): 73 to 95 s each on 16 vCPUs (AMD EPYC, Intel Xeon).", "rev-vdW-DF2 relaxation of a held top in our DFT code, with the learned potential PET-MAD choosing the steps (140 atoms): 437 s on 16 vCPUs (Intel Xeon).", "rev-vdW-DF2 force constants of an adsorbate by finite differences in our DFT code, 4 runs (140 atoms): 1,248 to 2,600 s each on 16 vCPUs (AMD EPYC, Intel Xeon)."]}